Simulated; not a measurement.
{"formula": "Na2Co(CO3)(SO4)", "space_group": "P2_1", "property": "effective masses", "method": {"name": "r²SCAN+U without spin–orbit coupling or phonons, as the bare bands' conductivity masses, averaged over each edge's carriers at 300 K", "program": "The DFT code and BoltzTraP2 26.3.1"}, "notes": ["A carrier's mass is the harmonic mean over directions.", "The distance to the next band is the least at one k-point, among the states within 0.1 eV of the edge.", "The moments are held in their order, which a real crystal may have lost at 300 K. Another order, even of nearly the same energy, can halve or double a heavy mass.", "Values are capped at 50 mₑ. A heavier mass is only rough, and the interpolation's noise can make it far too light.", "These masses can depend strongly on the U, and with the same U two codes differed by a quarter in one of our tests. Real carriers in such a crystal may hop as small polarons, which are left out.", "The remaining notes are on the crystal's structure and ground state.", "In our tests on oxides, the gap in r²SCAN with a U missed measured ones by 0.5 eV on average, and was about as often too wide as too narrow.", "r²SCAN+U can choose the wrong magnetic order, or give one to a crystal that really has none.", "With a U, an order of the d orbitals can distort a crystal far more than it really does."], "caution": "Some of these results are doubtful; see the notes after them.", "structure": {"cell": {"a": 5.179, "b": 6.661, "c": 8.915, "beta": 91.38}, "sites": [["Na", "2a", 0.2263, 0, 0.2878], ["Na", "2a", 0.2334, 0.5046, 0.2857], ["Co", "2a", 0.2237, 0.2465, 0.8566], ["C", "2a", 0.2808, 0.2522, 0.5824], ["S", "2a", 0.2795, 0.75, 0.9204], ["O", "2a", 0.0534, 0.245, 0.6402], ["O", "2a", 0.1674, 0.7512, 0.0724], ["O", "2a", 0.1934, 0.57, 0.8374], ["O", "2a", 0.1937, 0.9293, 0.8357], ["O", "2a", 0.3185, 0.2535, 0.4442], ["O", "2a", 0.4321, 0.2498, 0.0632], ["O", "2a", 0.4702, 0.2579, 0.6822]], "relaxed_in": "r²SCAN+U (U = 2.3 eV on Co)", "starting_structure": "a calculated one from the Materials Project"}, "values": {"electron_mass_mₑ": "over 50", "electron_masses_by_direction_mₑ": {"along a": "over 50", "along c": "over 50", "along b": "over 50"}, "electron_density_of_states_mass_mₑ": 23, "effective_density_of_conduction_states_at_300_K_per_cm3": 2.7e+21, "distance_to_the_next_conduction_band_of_its_spin_eV": 0.0, "hole_mass_mₑ": 27, "hole_masses_by_direction_mₑ": {"normal to the bc plane": 9.7, "along c": "over 50", "along b": "over 50"}, "hole_density_of_states_mass_mₑ": 16, "effective_density_of_valence_states_at_300_K_per_cm3": 1.6e+21, "distance_to_the_next_valence_band_of_its_spin_eV": 0.0}, "ground_state": {"method": "r²SCAN+U", "program": "dft", "energy_above_hull_meV_per_atom": 57, "magnetic_order": "antiferromagnetic"}, "notes_on_the_results": {"notes": ["Electrons: 63 mₑ along a, 6300 along c and 35000 along b, with a harmonic mean of 190. Their density-of-states mass, with all bands and valleys, is 22.8 mₑ. At the edge's own wavevector, the next band of its spin lies 0.02 eV higher. Among the states within 0.1 eV of the edge, that vertical distance falls to zero.", "Holes: 9.67 mₑ normal to the bc plane, 150 along c and over 100000 along b, with a harmonic mean of 27.3. Their density-of-states mass, with all bands and valleys, is 16.2 mₑ. At the edge's own wavevector, the next band of its spin lies 0.02 eV lower. Among the states within 0.1 eV of the edge, that vertical distance falls to zero.", "The magnetic cell is twice as large as the crystal's primitive cell. That folds the bands, so the next band can be the same one, brought from another wavevector.", "The remaining notes are on the crystal's structure and ground state.", "The crystal's relaxation began in space group P2_1/m with 24 atoms in the primitive cell, and didn't keep that symmetry."], "on_the_method": {"known_error": "We have no test on magnets or on bands as narrow as its electrons' and holes', whose masses depend strongly on the functional and the U, and whose real carriers often hop as small polarons."}}, "run_times": {"this_property": ["r²SCAN+U single point with band energies, 5 runs (48 atoms, 60 k-points, spin-polarised): from 1.9 min (bands at 1 k-point) to 15 min (bands at 320 k-points) on 16 vCPUs (Intel Xeon), summing to 38 min.", "BoltzTraP2, band interpolation and Boltzmann transport (48 atoms, 8 bands, 50 irreducible k-points): 3 s on 4 vCPUs (Intel Xeon).", "Together these used 10 vCPU-hours."]}}